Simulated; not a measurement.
{"film": "amorphous InGaZnO₄ of low density (4.75 g/cm³)", "defect": "an oxygen vacancy", "method": "Plane-wave PAW DFT in VASP 6.6.1, with the potentials In_d, Ga_d_GW, Zn, O and H, at 450 eV, in a periodic amorphous cell of about 72 metal atoms, made self-consistent at the one k-point (¼, ¼, ¼). Each run begins with a rough one in PBEsol, which in a charged cell gives a BRMIX warning, as it starts from neutral atoms. Every run is a single point at a structure that r²SCAN relaxed in our DFT code, in a cell that a learned potential had quenched. A defect's structure is a minimum from a search about one site. It needn't be the lowest there, nor its charge the stable one. The cell has one defect for about 100 O, and a uniform background cancels any charge. Its O are matched to the perfect film's by the least movement, which also names any vacant site, and a distance from the defect is from the nearest of that site and its H. r²SCAN and LAK are meta-GGAs, and HSE06 is a screened hybrid. A quadrupole coupling, as NMR sees it, is C_Q = eQV_zz/h, where V_zz is the largest principal value in size of the electric field gradient at the nucleus, with the atoms at rest and no spin. η is that tensor's asymmetry, from 0 to 1, and near 1 the sign of C_Q means little. Q is 2.85783 for ²H, −25.58 for ¹⁷O, 772 for ¹¹⁵In, 107 for ⁷¹Ga and 122 for ⁶⁷Zn, in mb (Pyykkö, Mol. Phys. 116, 1328, 2018), the last good to 8%. The cores are frozen, so their polarisation is left out. The atoms described are any H, any hydroxyl's O, the nearest metal to any H on metal and, where electrons are trapped, the nearby metal or pair of metals whose spheres gain most s electrons in r²SCAN. Beside an H, those must also match the metals that hold the electrons in our DFT code. If that leaves no O or no metal, the most changed one is added, which is that within 4 Å whose 1s level the defect moves most, up or down. In, Ga and Zn count as bonded to O within 2.65, 2.35 and 2.5 Å, and to H within 2.45, 2.2 and 2.25, and H to O within 1.3.", "film's_making": "The film is modelled by 8 cubic, periodic and stoichiometric cells of 168 atoms, with no surface and no hydrogen of their own. A learned potential cooled each from a melt, at 10 K/ps from 1,900 to 700 K, in a swollen box that it then released, which left it less dense, with wider voids. r²SCAN relaxed the cells to zero pressure, though a cube keeps a shear stress of about 1 GPa, and aged them: it put a vacancy (neutral, and +2) or a proton at each O, or a hydride beside each metal atom, relaxed, undid that and relaxed again, and kept any form that was over 0.04 eV lower with no O–O or metal–metal bond. A wider search can still find lower ones. A sputtered or ALD film isn't made so, and its structure may differ.", "known_errors": "Against PySCF's r²SCAN with all electrons in 11 small molecules, the gradients at In, Ga and Zn were on average 10 to 12% too small with the usual potentials, and 2 to 4% with semicore ones, which free the next s and p shells. With either they were about 4% too small at O, and 3% too large at H. In four cells of amorphous InGaZnO₄, semicore potentials raised In's by 10%, Ga's by 9% and Zn's by 4%. No value here is corrected for that. In five defects' cells with the usual potentials, a cutoff of 600 eV or four k-points moved an element's in r²SCAN by under 1% on average. No larger cell was tried, and no second code has repeated a film.", "lab_check": "Against seven measured couplings of Zn, Ga and O in crystalline oxides and hydroxides, r²SCAN's median miss was 20%, which misses our bar of 15%, LAK's 20% and HSE06's 18%. r²SCAN's were 20 to 26% too small at three Ga, 43% at the one Zn, and up to 17% too large at three O. With semicore potentials, which we tried afterwards, its median miss was 18%. We found none at In or H, or in a film.", "series": "Quadrupole couplings: oxygen vacancies in amorphous InGaZnO₄ of low density (4.75 g/cm³)", "cell": {"name": "cell 7, site 148", "atoms_with_no_defect": "In24 Ga24 Zn24 O96", "side_Å": 13.74, "film's_density_g/cm³": 4.75}, "charge": "+2", "metals_about_the_vacant_site_in_the_perfect_film": "InGaZn", "atoms_within_4_Å_of_the_defect_or_described_below,_by_their_numbers_in_this_cell,_xyz_in_Å": "the vacant site: 0.00 0.00 0.00; O 78: 0.06 -1.63 1.73; In 17: 1.62 0.72 -1.64; Zn 52: 1.63 -0.58 1.74; O 136: 0.19 -0.31 -2.78; O 91: 1.03 -2.66 -0.88; Ga 24: -0.12 -2.96 0.49; O 164: 2.47 1.84 -0.16; O 102: 1.49 1.09 2.66; O 123: -3.28 -0.33 0.47; Ga 44: -2.87 -1.66 -0.81; O 125: -2.72 -0.27 -2.09; O 151: 3.18 -1.19 0.95; O 162: -1.94 -2.94 0.11; O 117: 2.90 -0.82 -2.10; Zn 48: -1.28 -1.66 3.11; In 23: 1.27 -2.10 -2.87; O 153: 1.31 1.96 -3.21", "about_this_form": ["A wider search in r²SCAN has since found a lower form at this site and charge.", "The film doesn't go back once this defect is undone, so its changes include a lasting rearrangement."], "nuclei": [{"nucleus": "¹⁷O of atom 164", "is": "the most changed O within 4 Å", "neighbours_(and_how_many_O_each_metal_has)": "Ga at 1.88 Å (4 O), In at 2.04 Å (4 O), In at 2.19 Å (4 O)", "from_the_defect_Å": 3.09, "in_the_perfect_film": "Ga at 1.86 Å (4 O), In at 2.11 Å (5 O), In at 2.14 Å (4 O)", "moved_from_there_Å": 0.22, "in_the_perfect_film_in_r²SCAN": {"C_Q_MHz": 4.59, "η": 0.45}, "C_Q_MHz": {"r²SCAN": 4.68, "LAK": 4.41, "HSE06": 4.88}, "η": {"r²SCAN": 0.8, "LAK": 0.8, "HSE06": 0.8}}, {"nucleus": "⁶⁷Zn of atom 52", "is": "the most changed metal within 4 Å", "neighbours": "O at 1.85, 1.89 and 1.90 Å; nearest metal Ga at 2.88 Å", "from_the_defect_Å": 2.46, "in_the_perfect_film": "O at 1.91, 1.92, 2.00 and 2.01 Å; nearest metal Ga at 2.98 Å", "moved_from_there_Å": 0.5, "in_the_perfect_film_in_r²SCAN": {"C_Q_MHz": 15.7, "η": 0.22}, "C_Q_MHz": {"r²SCAN": 53.5, "LAK": 54.6, "HSE06": 54.4}, "η": {"r²SCAN": 0.16, "LAK": 0.15, "HSE06": 0.17}}], "other_atoms_within_4_Å": {"columns": "the atom (and its neighbours), its distance from the defect in Å, C_Q in MHz in the perfect film in r²SCAN, the same here in r²SCAN, LAK and HSE06, and η here in r²SCAN", "rows": ["O 78 (GaZn2, was Ga2Zn2) 2.38 -2.97 4.66 4.23 4.84 0.30", "In 17 (4 O, was 5 O) 2.42 -162 391 382 415 0.27", "O 136 (In2Ga, was In2Ga2) 2.81 3.58 4.38 4.17 4.48 0.06", "O 91 (In2Ga) 2.99 -5.32 4.94 4.59 5.17 0.83", "Ga 24 (4 O) 3.00 13.0 -8.6 -8.6 -9.0 0.85", "O 102 (GaZn2) 3.24 5.59 4.95 4.61 5.08 0.16", "O 123 (In2Ga) 3.33 4.88 5.08 4.78 5.21 0.24", "Ga 44 (4 O) 3.41 -18.2 27.9 27.8 28.7 0.34", "O 125 (InGa2) 3.45 4.77 5.18 4.87 5.29 0.79", "O 151 (InZn2) 3.52 5.52 5.29 4.92 5.50 0.47", "O 162 (Ga2Zn) 3.52 4.76 5.93 5.58 6.06 0.31", "O 117 (In3Zn) 3.67 2.61 1.94 1.71 2.11 0.59", "Zn 48 (4 O) 3.75 30.7 20.0 20.4 20.4 0.60", "In 23 (5 O) 3.77 363 334 327 354 0.52", "O 153 (In2Ga) 3.98 5.59 4.79 4.22 5.09 0.28"]}, "run_times": ["r²SCAN ground state, with core levels and field gradients, in VASP, 2 runs (167 to 168 atoms): 860 to 931 s each on 16 vCPUs (AMD EPYC).", "LAK ground state, with core levels and field gradients, in VASP (167 atoms): 1,166 s on 16 vCPUs (Intel Xeon).", "HSE06 ground state, with core levels and field gradients, in VASP (167 atoms): 3,975 s on 16 vCPUs (AMD EPYC)."]}